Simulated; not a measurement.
{"series": "Core levels of the products of the adsorption of W(CO)6 on the bare nonpolar faces of hexagonal semiconductors", "what_changes": "the compound", "about": "These values are gathered from the members' own records, and the series may have further members that aren't given here. A pair of members is compared in the methods that have both. The methods disagree on it if two put it in opposite orders, each by more than any stated margin, and it's otherwise too close to tell if one is within that margin. Signs are counted likewise. A percentage is null where the mean size is within the margin. Agreement between methods doesn't show that they're right.", "quantities": [{"quantity": "W 4f7/2 binding energy from the clean face's vacuum level, in eV", "methods_and_checks": ["Plane-wave PAW DFT in VASP 6.6.1, as the difference of total energies with and without a core hole, corrected on a surface for the hole's periodic images. Each functional takes the same structure, which r²SCAN+rVV10 in our DFT code relaxed, mostly from a learned potential's proposal. Each element's binding energies are tied to one measured line, so the functionals' agreement on their size shows little, and it's their changes between members that test them. The runs have a frozen core, and on our test molecules r²SCAN's 2p shifts of Al, Si, P and S were on average 6 to 7% larger than all-electron PySCF's, by up to 0.6 eV, and some metals' were off by as large a share or more. A small shift whose initial- and final-state parts nearly cancel can be off by a larger one. A member with unlike atoms of an element gives the sort that its note names. Unless the quantity names an element, that atom can be of another element from one member to the next, as the one that binds comes first. Outside metals each face has its own zero, its vacuum level, so a change of binding energy between faces includes that of their potentials, and spectra wouldn't show it as it stands. Members can differ in their site and coverage, and their own records have the known errors."], "members": [{"member": "bare AlN(10-10)", "note": "4f7/2 of W in C6O5W, bonded to 6 C, and to Al of the surface; its sort is unchecked against measurements", "r²SCAN": 36.67, "HSE06": 36.47, "PBEsol": 36.59}, {"member": "bare GaN(10-10)", "note": "4f7/2 of W in C6O5W, bonded to 6 C, and to Ga of the surface; its sort is unchecked against measurements", "r²SCAN": 36.71, "HSE06": 36.49, "PBEsol": 36.65}], "agreement": {"margin": 0.1, "all methods": {"on_each_member's_sign": {"agree": 2, "disagree": 0}, "on_each_pair's_order": {"agree": 0, "disagree": 0, "too_close_to_tell": 1}}, "HSE06 against r²SCAN": {"on_each_member's_sign": {"agree": 2, "disagree": 0}, "on_each_pair's_order": {"agree": 0, "disagree": 0, "too_close_to_tell": 1}, "mean_difference": -0.21, "mean_absolute_difference_as_percent_of_the_mean_size": 0.6, "mean_absolute_difference_in_changes_between_members_as_percent_of_their_mean_size": null}, "PBEsol against r²SCAN": {"on_each_member's_sign": {"agree": 2, "disagree": 0}, "on_each_pair's_order": {"agree": 0, "disagree": 0, "too_close_to_tell": 1}, "mean_difference": -0.07, "mean_absolute_difference_as_percent_of_the_mean_size": 0.2, "mean_absolute_difference_in_changes_between_members_as_percent_of_their_mean_size": null}}}, {"quantity": "O 1s binding energy from the clean face's vacuum level, in eV", "methods_and_checks": ["Plane-wave PAW DFT in VASP 6.6.1, as the difference of total energies with and without a core hole, corrected on a surface for the hole's periodic images. Each functional takes the same structure, which r²SCAN+rVV10 in our DFT code relaxed, mostly from a learned potential's proposal. Each element's binding energies are tied to one measured line, so the functionals' agreement on their size shows little, and it's their changes between members that test them. The runs have a frozen core, and on our test molecules r²SCAN's 2p shifts of Al, Si, P and S were on average 6 to 7% larger than all-electron PySCF's, by up to 0.6 eV, and some metals' were off by as large a share or more. A small shift whose initial- and final-state parts nearly cancel can be off by a larger one. A member with unlike atoms of an element gives the sort that its note names. Unless the quantity names an element, that atom can be of another element from one member to the next, as the one that binds comes first. Outside metals each face has its own zero, its vacuum level, so a change of binding energy between faces includes that of their potentials, and spectra wouldn't show it as it stands. Members can differ in their site and coverage, and their own records have the known errors."], "members": [{"member": "bare AlN(10-10)", "note": "1s of O, bonded to 3 Al of the surface; its sort is unchecked against measurements", "r²SCAN": 536.29, "HSE06": 536.18, "PBEsol": 536.34}, {"member": "bare GaN(10-10)", "note": "1s of O, bonded to 3 Ga of the surface; its sort is unchecked against measurements", "r²SCAN": 535.87, "HSE06": 535.78, "PBEsol": 536.01}], "agreement": {"margin": 0.1, "all methods": {"on_each_member's_sign": {"agree": 2, "disagree": 0}, "on_each_pair's_order": {"agree": 1, "disagree": 0}}, "HSE06 against r²SCAN": {"on_each_member's_sign": {"agree": 2, "disagree": 0}, "on_each_pair's_order": {"agree": 1, "disagree": 0}, "mean_difference": -0.1, "mean_absolute_difference_as_percent_of_the_mean_size": 0.0, "mean_absolute_difference_in_changes_between_members_as_percent_of_their_mean_size": 4.8}, "PBEsol against r²SCAN": {"on_each_member's_sign": {"agree": 2, "disagree": 0}, "on_each_pair's_order": {"agree": 1, "disagree": 0}, "mean_difference": 0.095, "mean_absolute_difference_as_percent_of_the_mean_size": 0.0, "mean_absolute_difference_in_changes_between_members_as_percent_of_their_mean_size": 21.4}}}, {"quantity": "C 1s binding energy from the clean face's vacuum level, in eV", "methods_and_checks": ["Plane-wave PAW DFT in VASP 6.6.1, as the difference of total energies with and without a core hole, corrected on a surface for the hole's periodic images. Each functional takes the same structure, which r²SCAN+rVV10 in our DFT code relaxed, mostly from a learned potential's proposal. Each element's binding energies are tied to one measured line, so the functionals' agreement on their size shows little, and it's their changes between members that test them. The runs have a frozen core, and on our test molecules r²SCAN's 2p shifts of Al, Si, P and S were on average 6 to 7% larger than all-electron PySCF's, by up to 0.6 eV, and some metals' were off by as large a share or more. A small shift whose initial- and final-state parts nearly cancel can be off by a larger one. A member with unlike atoms of an element gives the sort that its note names. Unless the quantity names an element, that atom can be of another element from one member to the next, as the one that binds comes first. Outside metals each face has its own zero, its vacuum level, so a change of binding energy between faces includes that of their potentials, and spectra wouldn't show it as it stands. Members can differ in their site and coverage, and their own records have the known errors."], "members": [{"member": "bare AlN(10-10)", "note": "1s of C in C6O5W, bonded to O and W, and to N of the surface; its own record has a doubt; its sort is unchecked against measurements. Its energy was slow to settle, probably as electrons drifted into a level that the hole pulls down, so every functional's value may include some or all of that transfer.", "r²SCAN": 291.71, "HSE06": 292.02, "PBEsol": 291.74}, {"member": "bare GaN(10-10)", "note": "1s of C in C6O5W, bonded to O and W, and to N of the surface; its own record has a doubt; its sort is unchecked against measurements. Its energy was slow to settle, probably as electrons drifted into a level that the hole pulls down, so every functional's value may include some or all of that transfer.", "r²SCAN": 291.55, "HSE06": 291.84, "PBEsol": 291.59}], "agreement": {"margin": 0.1, "all methods": {"on_each_member's_sign": {"agree": 2, "disagree": 0}, "on_each_pair's_order": {"agree": 1, "disagree": 0}}, "HSE06 against r²SCAN": {"on_each_member's_sign": {"agree": 2, "disagree": 0}, "on_each_pair's_order": {"agree": 1, "disagree": 0}, "mean_difference": 0.3, "mean_absolute_difference_as_percent_of_the_mean_size": 0.1, "mean_absolute_difference_in_changes_between_members_as_percent_of_their_mean_size": 12.5}, "PBEsol against r²SCAN": {"on_each_member's_sign": {"agree": 2, "disagree": 0}, "on_each_pair's_order": {"agree": 1, "disagree": 0}, "mean_difference": 0.035, "mean_absolute_difference_as_percent_of_the_mean_size": 0.0, "mean_absolute_difference_in_changes_between_members_as_percent_of_their_mean_size": 6.2}}}, {"quantity": "shift from the substrate's own line, of a surface atom that the species has changed, in eV", "methods_and_checks": ["Plane-wave PAW DFT in VASP 6.6.1, as the difference of total energies with and without a core hole, corrected on a surface for the hole's periodic images. Each functional takes the same structure, which r²SCAN+rVV10 in our DFT code relaxed, mostly from a learned potential's proposal. Each element's binding energies are tied to one measured line, so the functionals' agreement on their size shows little, and it's their changes between members that test them. The runs have a frozen core, and on our test molecules r²SCAN's 2p shifts of Al, Si, P and S were on average 6 to 7% larger than all-electron PySCF's, by up to 0.6 eV, and some metals' were off by as large a share or more. A small shift whose initial- and final-state parts nearly cancel can be off by a larger one. A member with unlike atoms of an element gives the sort that its note names. Unless the quantity names an element, that atom can be of another element from one member to the next, as the one that binds comes first. Outside metals each face has its own zero, its vacuum level, so a change of binding energy between faces includes that of their potentials, and spectra wouldn't show it as it stands. Members can differ in their site and coverage, and their own records have the known errors."], "members": [{"member": "bare AlN(10-10)", "note": "2p3/2 of surface Al bonded to 3 N, and to O of the species; its sort is unchecked against measurements", "r²SCAN": 0.62, "HSE06": 0.63, "PBEsol": 0.59}, {"member": "bare GaN(10-10)", "note": "2p3/2 of surface Ga bonded to 3 N, and to O of the species; its sort is unchecked against measurements", "r²SCAN": 0.51, "HSE06": 0.54, "PBEsol": 0.47}], "agreement": {"margin": 0.1, "all methods": {"on_each_member's_sign": {"agree": 2, "disagree": 0}, "on_each_pair's_order": {"agree": 0, "disagree": 0, "too_close_to_tell": 1}}, "HSE06 against r²SCAN": {"on_each_member's_sign": {"agree": 2, "disagree": 0}, "on_each_pair's_order": {"agree": 0, "disagree": 0, "too_close_to_tell": 1}, "mean_difference": 0.02, "mean_absolute_difference_as_percent_of_the_mean_size": 3.5, "mean_absolute_difference_in_changes_between_members_as_percent_of_their_mean_size": 18.2}, "PBEsol against r²SCAN": {"on_each_member's_sign": {"agree": 2, "disagree": 0}, "on_each_pair's_order": {"agree": 1, "disagree": 0}, "mean_difference": -0.035, "mean_absolute_difference_as_percent_of_the_mean_size": 6.2, "mean_absolute_difference_in_changes_between_members_as_percent_of_their_mean_size": 9.1}}}]}